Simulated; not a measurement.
{"subject": "A step of wet etching: the B–O bond of BF₂–OSi(OH)₃, attacked in water by HF with HCl, with 3 further water molecules", "context": "The cluster is a free molecule that stands for one site of borosilicate glass, with no lattice to hold it. The etchant is met in HF–HCl cleans. Clusters and etchants are crossed systematically, so this needn't be a workable etch, and one step's rate isn't a film's etch rate.", "cluster_smiles": "O[Si](O)(O)[O:2][B:1](F)F", "etchant_smiles": "[FH:3].Cl", "numbered_atoms": "1 is the centre, 2 leaves it, and 3 or an atom like it attacks. Protons on N, O, S and halogens are free to move, so the names are of the starting forms.", "total_charge": 0, "method": {"search": "A learned potential (OrbMol-v2), with a correction for the solvent that we fitted to DFT, searched at random for the complexes, intermediates and saddles, with protons passing directly or by way of the other molecules. It kept only paths on which the named etchant breaks the named bond, though a water may bind the centre too, and which leave the cluster's other bonds whole. So an attack by another of the molecules, on another bond or on a capping group may be faster. Most of that search ran on a quicker network that we taught to copy the potential, which then refined the lowest. All structures are closed shells, so no path by way of radicals, or of the solid's own electrons and holes, was searched.", "structures_and_vibrations": "B3LYP-D4 in PySCF, in a C-PCM continuum of water with SMD's radii (but at least 2 Å for metals), then converged the lowest candidates, followed each saddle downhill to both its ends by relaxations in short steps, and gave the vibrations, by differences of its forces. Its basis is def2-SVP on H to F, and def2-TZVP on heavier atoms without the main groups' f functions, with diffuse functions on N, chalcogens and halogens. Every structure, vibration and energy here is from DFT or beyond. ", "energies": "Final energies are single points by PySCF, in the def2-TZVPD basis with density fitting, in SMD's continuum of water at 25 °C, with SMD18's radii for Br and I and at least 2 Å for each metal. Elements past Kr have def2's scalar-relativistic core potentials, and there is no other relativity, no spin–orbit coupling and no counterpoise correction. The second continuum is C-PCM, with 1.2 times the van der Waals radii (1.32 Å for H, and at least 2.4 Å for metals) and no surface tensions. The values in a vacuum are on the same structures. There most ions with two or more negative charges don't bind their last electrons, which only the basis holds in. CCSD(T) is a composite estimate of its basis limit in a vacuum, with ωB97M-V's solvation energy added: Hartree–Fock in quadruple zeta, MP2's correlation extrapolated from triple and quadruple zeta (both by PySCF), and Psi4's DLPNO-CCSD(T) less its local MP2 in triple zeta, with its normal cut-offs, but for a tight one on pairs and looser ones on triples. The bases are jun-cc-pV(n+d)Z for H, B to F and Al to Cl, cc-pwCVnZ for the d block, and aug-cc-pwCVnZ less its highest diffuse shell for the heavier p block, with core potentials from Cu on. The d block's outer cores and the heavier p block's d shells are correlated, and other cores are frozen. On 14 small reactions of ours, the local approximation was 0.014 eV (0.6% of their mean size) from canonical CCSD(T) on average, and at most 0.04 eV (3%), and bound every complex a little too weakly.", "charges_and_bond_orders": "Charges, Wiberg's bond orders (both in intrinsic atomic orbitals) and frontier levels are ωB97M-V's in SMD. Atoms are numbered by their lines in that point's own structure, and angles are in degrees.", "free_energies": "A free energy adds to each method's energy the zero-point and thermal terms of a rigid rotor and harmonic oscillator, with Grimme's free-rotor entropy for soft modes, at 1 mol/L. Each state is the lowest arrangement that was found for it, with no symmetry number or entropy of conformers, so values are for one bond. Changes of conformer and of hydrogen bonds, the moves of protons away from an intermediate's centre or within the reactants' and products' complexes, and a metal's uptake of water are all taken to be fast.", "barriers_and_rates": "The barrier is the largest rise in free energy along the path, from the separate reactants, their complex, or any intermediate that is reached before that rise's top. B3LYP-D4, with estimated thermal terms, judges which minima off the path are so reached. But where such a minimum seemed deep enough to raise the barrier, and its way in lay within about 30 kJ/mol of that top, ωB97M-V at 25 °C settles it for all methods. Every method's barrier is along the path that is lowest by ωB97M-V, which needn't be its own lowest. Rates are Eyring's, with no tunnelling or recrossing. The continuum is that of pure water at 25 °C at every temperature, which is a rough stand-in for a hot or concentrated bath, and its own entropy is counted in the energy. Bringing molecules together costs a gas's entropy here, so a barrier from the separate reactants probably grows too fast with temperature, by roughly 15 kJ/mol in 100 K, and these rates give no reliable activation energy."}, "known_errors": "These calculations missed their check against measurements, in every method. On 31 measured rates of molecules in water, ωB97M-V's barriers are 13 kJ/mol (17%) off on average, which is over a hundredfold in rate. It orders 49 of 53 clearly different pairs of molecules' rates rightly, but its differences are about as far off as the measured ones are large. Against 19 etch rates of Si, Ge and their compounds, each taken as one site's barrier, it's 27 kJ/mol (30%) off, and orders only 16 of 21 clear pairs rightly, so it doesn't predict selectivities. Its 22 activation energies are 30 kJ/mol (51%) too low on average. No molecule tested an oxidation, fluoride's attack on Si, or any bond of Si or Ge but Si–O, and nothing tested HfO₂, ZrO₂, a low-k film or any III–V compound but AlN. For four reactions of fluoroborates, ωB97M-V's barriers are 16 kJ/mol (17%) off on average. In our own tests, three new searches in place of the one, with an earlier and less thorough way of following them up, moved 102 barriers by 4 kJ/mol (6%) on average, 13 of them by over 10, and by at most 26. Converging and vibrating the structures again in a triple-zeta basis on every atom moved 21 smaller cases' barriers by 1.2 kJ/mol (1.4%) on average, and by at most 4. The forces leave out the grid's response. Adding it, on a finer grid, moved 34 structures' free energies by 0.3 kJ/mol on average (0.4% of a typical barrier), and by at most 3.", "separate_reactants": {"about": "The zero of every level is the cluster alone at 1 mol/L, and the etchant together with its waters at 1 mol/L, each in the continuum. That leaves out the coming together of Cl⁻, H₃O⁺ and HF from a dilute bath, whose free energy is +45 kJ/mol by ωB97M-V at 1 mol/L, from three waters round each.", "cluster": {"centre": "B6", "centre's_charge": 1.18, "centre's_neighbours": [{"atoms": "B6–O5", "group": "O(Si), which leaves", "length_ang": 1.337, "bond_order": 1.03, "charge": -0.87, "hydrogen_bonds_accepted": 0}, {"atoms": "B6–F7", "group": "F", "length_ang": 1.334, "bond_order": 0.87, "charge": -0.44, "hydrogen_bonds_accepted": 0, "angle_from_the_leaving_atom": 121}, {"atoms": "B6–F8", "group": "F", "length_ang": 1.338, "bond_order": 0.86, "charge": -0.44, "hydrogen_bonds_accepted": 0, "angle_from_the_leaving_atom": 123}], "highest_filled_eV": -11.896, "lowest_empty_eV": 0.485}, "etchant_with_its_waters": {"molecules": "Cl⁻ + HF + H₃O⁺ + 2 H₂O", "highest_filled_eV": -9.801, "imaginary_modes_counted_as_real_per_cm": ["38i"]}}, "mechanism": "associative: the centre takes a new group, and the bond breaks afterwards", "lowest_path_found": [{"point": "the reactants' complex", "molecules": "BSiH₃O₄F₂ + HF + Cl⁻ + H₃O⁺ + 2 H₂O", "free_energy_at_25_C_kJ_per_mol": {"ωB97M-V": 15.7, "PBE0-D3(BJ)": 16.2, "r²SCAN-D4": 14.1, "LC-ωPBE-D3(BJ)": 20.1, "ωB97M-V in C-PCM": 19.5}, "energy_without_thermal_terms_by_ωB97M-V_kJ_per_mol": -51.2, "centre": "B6", "centre's_charge": 1.11, "centre's_neighbours": [{"atoms": "B6–O5", "group": "O(Si), which leaves", "length_ang": 1.342, "bond_order": 1.01, "charge": -0.87, "hydrogen_bonds_accepted": 0}, {"atoms": "B6–F7", "group": "F", "length_ang": 1.335, "bond_order": 0.86, "charge": -0.43, "hydrogen_bonds_accepted": 0, "angle_from_the_leaving_atom": 121}, {"atoms": "B6–F8", "group": "F", "length_ang": 1.34, "bond_order": 0.85, "charge": -0.44, "hydrogen_bonds_accepted": 0, "angle_from_the_leaving_atom": 122}]}, {"point": "held point 1", "what": "No lower saddle was found for this part, in which B6–F9 forms and H20 moves from F9 to O11. In its place this is the structure relaxed with B6–F9 held apart, from which DFT falls to the bonded side when it's let go.", "force_left_on_that_bond_eV_per_ang": 0.07, "free_energy_at_25_C_kJ_per_mol": {"ωB97M-V": 16.2, "PBE0-D3(BJ)": 15.6, "r²SCAN-D4": 12.1, "LC-ωPBE-D3(BJ)": 20.3, "ωB97M-V in C-PCM": 20.1}, "energy_without_thermal_terms_by_ωB97M-V_kJ_per_mol": -52.3, "centre": "B6", "centre's_charge": 1.15, "centre's_neighbours": [{"atoms": "B6–O5", "group": "O(Si), which leaves", "length_ang": 1.343, "bond_order": 1.01, "charge": -0.86, "hydrogen_bonds_accepted": 1}, {"atoms": "B6–F7", "group": "F", "length_ang": 1.334, "bond_order": 0.87, "charge": -0.43, "hydrogen_bonds_accepted": 0, "angle_from_the_leaving_atom": 123}, {"atoms": "B6–F8", "group": "F", "length_ang": 1.332, "bond_order": 0.88, "charge": -0.43, "hydrogen_bonds_accepted": 0, "angle_from_the_leaving_atom": 120}, {"atoms": "B6–F9", "group": "FH", "length_ang": 3.008, "bond_order": 0.04, "charge": -0.56, "hydrogen_bonds_accepted": 1, "angle_from_the_leaving_atom": 96}]}, {"point": "intermediate 1", "what": "an adduct", "molecules": "BSiH₃O₄F₃⁻ + Cl⁻ + 2 H₃O⁺ + H₂O", "free_energy_at_25_C_kJ_per_mol": {"ωB97M-V": -34.0, "PBE0-D3(BJ)": -31.1, "r²SCAN-D4": -34.6, "LC-ωPBE-D3(BJ)": -29.3, "ωB97M-V in C-PCM": -15.9}, "energy_without_thermal_terms_by_ωB97M-V_kJ_per_mol": -120.0, "centre": "B6", "centre's_charge": 1.07, "centre's_neighbours": [{"atoms": "B6–O5", "group": "O(Si), which leaves", "length_ang": 1.468, "bond_order": 0.73, "charge": -0.9, "hydrogen_bonds_accepted": 1}, {"atoms": "B6–F7", "group": "F", "length_ang": 1.4, "bond_order": 0.74, "charge": -0.51, "hydrogen_bonds_accepted": 0, "angle_from_the_leaving_atom": 110}, {"atoms": "B6–F8", "group": "F", "length_ang": 1.43, "bond_order": 0.69, "charge": -0.5, "hydrogen_bonds_accepted": 1, "angle_from_the_leaving_atom": 110}, {"atoms": "B6–F9", "group": "F", "length_ang": 1.413, "bond_order": 0.72, "charge": -0.51, "hydrogen_bonds_accepted": 0, "angle_from_the_leaving_atom": 110}], "imaginary_modes_counted_as_real_per_cm": ["23i"]}, {"point": "saddle 1", "what": "Between the two ends of its descents, H22 moves from O13 to O5.", "unstable_mode_per_cm": "350i", "that_mode_mostly_changes": ["O13–H22", "O5–H22"], "free_energy_at_25_C_kJ_per_mol": {"ωB97M-V": -31.1, "PBE0-D3(BJ)": -29.7, "r²SCAN-D4": -34.6, "LC-ωPBE-D3(BJ)": -30.1, "ωB97M-V in C-PCM": -22.8}, "energy_without_thermal_terms_by_ωB97M-V_kJ_per_mol": -97.9, "note": "By ωB97M-V, with the thermal terms, it lies under a neighbouring minimum, and so is no barrier from that side.", "centre": "B6", "centre's_charge": 1.09, "centre's_neighbours": [{"atoms": "B6–O5", "group": "OH(Si), which leaves", "length_ang": 1.525, "bond_order": 0.62, "charge": -0.81, "hydrogen_bonds_accepted": 0}, {"atoms": "B6–F7", "group": "F", "length_ang": 1.393, "bond_order": 0.75, "charge": -0.5, "hydrogen_bonds_accepted": 0, "angle_from_the_leaving_atom": 107}, {"atoms": "B6–F8", "group": "F", "length_ang": 1.397, "bond_order": 0.74, "charge": -0.51, "hydrogen_bonds_accepted": 0, "angle_from_the_leaving_atom": 108}, {"atoms": "B6–F9", "group": "F", "length_ang": 1.397, "bond_order": 0.74, "charge": -0.51, "hydrogen_bonds_accepted": 0, "angle_from_the_leaving_atom": 109}], "other_changing_bonds": [{"atoms": "O5–H22", "length_ang": 1.155, "bond_order": 0.45}, {"atoms": "O13–H22", "length_ang": 1.273, "bond_order": 0.36}]}, {"point": "intermediate 2", "what": "an adduct", "molecules": "BSiH₄O₄F₃ + Cl⁻ + H₃O⁺ + 2 H₂O", "free_energy_at_25_C_kJ_per_mol": {"ωB97M-V": -26.5, "PBE0-D3(BJ)": -21.8, "r²SCAN-D4": -25.7, "LC-ωPBE-D3(BJ)": -22.7, "ωB97M-V in C-PCM": -19.4}, "energy_without_thermal_terms_by_ωB97M-V_kJ_per_mol": -104.6, "centre": "B6", "centre's_charge": 1.09, "centre's_neighbours": [{"atoms": "B6–O5", "group": "OH(Si), which leaves", "length_ang": 1.531, "bond_order": 0.6, "charge": -0.76, "hydrogen_bonds_accepted": 0}, {"atoms": "B6–F7", "group": "F", "length_ang": 1.392, "bond_order": 0.74, "charge": -0.49, "hydrogen_bonds_accepted": 0, "angle_from_the_leaving_atom": 106}, {"atoms": "B6–F8", "group": "F", "length_ang": 1.384, "bond_order": 0.77, "charge": -0.49, "hydrogen_bonds_accepted": 0, "angle_from_the_leaving_atom": 108}, {"atoms": "B6–F9", "group": "F", "length_ang": 1.403, "bond_order": 0.73, "charge": -0.49, "hydrogen_bonds_accepted": 1, "angle_from_the_leaving_atom": 108}]}, {"point": "held point 2", "what": "No lower saddle was found for this part, in which B6–O5 breaks. In its place this is the structure relaxed with O5–B6 held apart, from which DFT falls to the bonded side when it's let go.", "force_left_on_that_bond_eV_per_ang": 0.12, "free_energy_at_25_C_kJ_per_mol": {"ωB97M-V": 33.3, "PBE0-D3(BJ)": 37.8, "r²SCAN-D4": 34.9, "LC-ωPBE-D3(BJ)": 42.4, "ωB97M-V in C-PCM": 35.1}, "energy_without_thermal_terms_by_ωB97M-V_kJ_per_mol": -33.1, "centre": "B6", "centre's_charge": 1.25, "centre's_neighbours": [{"atoms": "B6–O5", "group": "OH(Si), which leaves", "length_ang": 3.096, "bond_order": 0.03, "charge": -0.92, "hydrogen_bonds_accepted": 0}, {"atoms": "B6–F7", "group": "F", "length_ang": 1.32, "bond_order": 0.89, "charge": -0.43, "hydrogen_bonds_accepted": 0, "angle_from_the_leaving_atom": 84}, {"atoms": "B6–F8", "group": "F", "length_ang": 1.319, "bond_order": 0.89, "charge": -0.43, "hydrogen_bonds_accepted": 0, "angle_from_the_leaving_atom": 83}, {"atoms": "B6–F9", "group": "F", "length_ang": 1.319, "bond_order": 0.89, "charge": -0.43, "hydrogen_bonds_accepted": 0, "angle_from_the_leaving_atom": 105}], "other_imaginary_modes_counted_as_real_per_cm": ["13i"]}, {"point": "the products' complex", "molecules": "SiH₄O₄ + BH₂OF₃ + Cl⁻ + H₃O⁺ + H₂O", "free_energy_at_25_C_kJ_per_mol": {"ωB97M-V": -32.0, "PBE0-D3(BJ)": -29.3, "r²SCAN-D4": -31.1, "LC-ωPBE-D3(BJ)": -27.2, "ωB97M-V in C-PCM": -21.0}, "energy_without_thermal_terms_by_ωB97M-V_kJ_per_mol": -114.6, "centre": "B6", "centre's_charge": 1.12, "centre's_neighbours": [{"atoms": "B6–O5", "group": "OH(Si), which leaves", "length_ang": 3.652, "bond_order": 0, "charge": -0.9, "hydrogen_bonds_accepted": 1}, {"atoms": "B6–F7", "group": "F", "length_ang": 1.388, "bond_order": 0.75, "charge": -0.5, "hydrogen_bonds_accepted": 0}, {"atoms": "B6–F8", "group": "F", "length_ang": 1.386, "bond_order": 0.76, "charge": -0.5, "hydrogen_bonds_accepted": 0}, {"atoms": "B6–F9", "group": "F", "length_ang": 1.415, "bond_order": 0.71, "charge": -0.49, "hydrogen_bonds_accepted": 1}, {"atoms": "B6–O13", "group": "OH₂", "length_ang": 1.517, "bond_order": 0.62, "charge": -0.61, "hydrogen_bonds_accepted": 0}]}], "barrier": {"at_25_C_kJ_per_mol": {"ωB97M-V": 67.3, "PBE0-D3(BJ)": 68.9, "r²SCAN-D4": 69.5, "LC-ωPBE-D3(BJ)": 71.7, "ωB97M-V in C-PCM": 54.5}, "range_over_the_methods_kJ_per_mol": 17.2, "that_range_as_percent_of_ωB97M-V's_barrier": 26, "by_ωB97M-V_it_runs": "from intermediate 1 to held point 2", "its_parts_by_ωB97M-V_kJ_per_mol": {"energy_in_a_vacuum": 27.7, "the_continuum": 59.2, "zero_point_energy": -11.8, "thermal_enthalpy": 5.0, "minus_T_times_entropy": -12.8}, "the_same_rise_by_the_structures'_B3LYP-D4_kJ_per_mol": 77.8}, "rates": [{"celsius": 25, "barrier_by_ωB97M-V_kJ_per_mol": 67.3, "log10_of_the_rate_per_second_with_1_mol_per_L_of_etchant_with_its_parts_together": {"ωB97M-V": 1.0, "PBE0-D3(BJ)": 0.7, "r²SCAN-D4": 0.6, "LC-ωPBE-D3(BJ)": 0.2, "ωB97M-V in C-PCM": 3.2}}, {"celsius": 80, "barrier_by_ωB97M-V_kJ_per_mol": 65.7, "log10_of_the_rate_per_second_with_1_mol_per_L_of_etchant_with_its_parts_together": {"ωB97M-V": 3.1, "PBE0-D3(BJ)": 2.9, "r²SCAN-D4": 2.8, "LC-ωPBE-D3(BJ)": 2.5, "ωB97M-V in C-PCM": 5.0}}], "another_path": {"mechanism": "associative: the centre takes a new group, and the bond breaks afterwards", "points": ["the reactants' complex", "held point 1", "intermediate 1", {"point": "held point 3", "what": "No lower saddle was found for this part, in which B6–O5 breaks and H17 moves from O13 to O5. In its place this is the structure relaxed with O5–B6 held apart, from which DFT falls to the bonded side when it's let go.", "force_left_on_that_bond_eV_per_ang": 0.14, "free_energy_at_25_C_kJ_per_mol": {"ωB97M-V": 36.6, "PBE0-D3(BJ)": 42.0, "r²SCAN-D4": 39.6, "LC-ωPBE-D3(BJ)": 46.1, "ωB97M-V in C-PCM": 43.7}, "energy_without_thermal_terms_by_ωB97M-V_kJ_per_mol": -30.7, "centre": "B6", "centre's_charge": 1.25, "centre's_neighbours": [{"atoms": "B6–O5", "group": "OH(Si), which leaves", "length_ang": 3.095, "bond_order": 0.03, "charge": -0.93, "hydrogen_bonds_accepted": 0}, {"atoms": "B6–F7", "group": "F", "length_ang": 1.319, "bond_order": 0.89, "charge": -0.42, "hydrogen_bonds_accepted": 0, "angle_from_the_leaving_atom": 85}, {"atoms": "B6–F8", "group": "F", "length_ang": 1.32, "bond_order": 0.89, "charge": -0.42, "hydrogen_bonds_accepted": 0, "angle_from_the_leaving_atom": 103}, {"atoms": "B6–F9", "group": "F", "length_ang": 1.319, "bond_order": 0.89, "charge": -0.42, "hydrogen_bonds_accepted": 0, "angle_from_the_leaving_atom": 84}]}, "the products' complex"], "barrier_at_25_C_kJ_per_mol": {"ωB97M-V": 70.6, "PBE0-D3(BJ)": 73.1, "r²SCAN-D4": 74.2, "LC-ωPBE-D3(BJ)": 75.4, "ωB97M-V in C-PCM": 63.1}}, "net_reaction": {"about": "That bond's reaction with the neutral reagent, between separate molecules in the continuum with no explicit water, each at 1 mol/L but for water, which is pure. Against eight measured equilibria, ωB97M-V's net reactions are 28 kJ/mol (109%) too favourable for the four in which HF replaces a borate's OH, and 6 (47%) off on average for the rest. Against the NBS tables (Wagman et al., J. Phys. Chem. Ref. Data 11, Suppl. 2, 1982), ωB97M-V in SMD hydrates a lone HF 14 kJ/mol (43%) too weakly, and a water 4 kJ/mol (16%) too strongly, which by itself makes the side with HF too high.", "smiles": "F + O[Si](O)(O)OB(F)F >> FB(F)F + O[Si](O)(O)O", "free_energy_at_25_C_kJ_per_mol": {"ωB97M-V": -12.2, "PBE0-D3(BJ)": -12.0, "r²SCAN-D4": -15.0, "LC-ωPBE-D3(BJ)": -10.8, "CCSD(T)": -12.9, "ωB97M-V in C-PCM": -6.5}, "energy_without_thermal_terms_by_ωB97M-V_kJ_per_mol": -4.2}, "other_saddles_or_held_points": {"about": "These are the structures' own B3LYP-D4 energies, with no thermal terms, above the reactants' complex. None is on the paths above.", "list": [{"between": ["the reactants' complex", "an adduct"], "is_a_saddle": true, "energy_kJ_per_mol": -1.1, "changing_bonds_ang": ["B–Cl 2.53"]}]}, "starts_in_the_search": 8832, "doubts": ["Some of these results are doubtful; see the notes after them."], "series": ["B–OSi(OH)₃, with OH or F on the centre, in which what changes is the number of F groups on the centre", "BF₂–OSi(OH)₃ with each etchant"], "structures_ang": {"the separate cluster": ["O -1.781 0.660 1.053", "Si -0.411 -0.077 0.591", "O 0.725 0.113 1.736", "O -0.546 -1.670 0.285", "O -0.028 0.740 -0.793", "B 0.957 0.749 -1.697", "F 0.916 1.581 -2.739", "F 2.023 -0.056 -1.617", "H -2.229 0.372 1.863", "H 1.533 -0.423 1.716", "H -1.158 -1.988 -0.396"], "the reactants' complex": ["O 0.513 1.742 2.008", "Si -0.664 0.635 2.009", "O -1.662 0.891 3.263", "O -1.408 0.639 0.541", "O -0.123 -0.899 2.284", "B 0.446 -1.863 1.544", "F 0.503 -3.119 1.993", "F 1.098 -1.602 0.404", "F 0.042 -0.269 -3.258", "Cl -2.194 -2.215 -0.014", "O -0.148 1.569 -1.542", "O 2.058 2.013 -0.253", "O -0.350 -2.432 -2.407", "H 1.113 1.842 1.230", "H -2.075 1.760 3.380", "H -1.804 -0.241 0.270", "H -0.130 -1.274 -2.854", "H 2.491 2.873 -0.387", "H -0.060 0.827 -2.231", "H -0.702 1.215 -0.768", "H 2.757 1.346 -0.364", "H 0.770 1.759 -1.150", "H 0.482 -2.822 -2.089", "H -0.953 -2.377 -1.607"], "held point 1": ["O -1.407 -0.252 1.655", "Si -0.361 -1.394 1.215", "O 1.103 -1.050 1.870", "O -0.912 -2.876 1.574", "O -0.235 -1.410 -0.440", "B 0.719 -1.634 -1.358", "F 1.958 -2.010 -1.035", "F 0.445 -1.515 -2.656", "F 1.772 1.183 -1.384", "Cl -0.690 2.764 1.589", "O 2.062 1.383 0.954", "O -0.628 2.085 -1.338", "O -2.322 0.244 -1.671", "H -1.327 1.327 -1.508", "H 1.801 -1.724 1.876", "H -1.134 -3.108 2.489", "H -1.176 0.711 1.655", "H -0.701 2.358 -0.367", "H 1.877 0.496 1.348", "H 1.942 1.262 -0.306", "H 0.299 1.705 -1.450", "H 1.294 1.938 1.245", "H -1.857 -0.552 -1.352", "H -2.525 0.071 -2.605"], "intermediate 1": ["O 1.066 -1.084 2.223", "Si 1.610 -0.191 0.982", "O 3.230 -0.230 1.112", "O 1.017 1.360 1.057", "O 1.032 -0.771 -0.430", "B 1.437 -0.406 -1.793", "F 1.344 -1.528 -2.626", "F 0.581 0.618 -2.306", "F 2.758 0.093 -1.792", "Cl -2.100 -0.988 2.473", "O -1.590 1.562 0.907", "O -2.010 0.665 -1.479", "O -1.432 -1.628 -0.410", "H 0.102 -1.085 2.422", "H 3.750 0.029 0.335", "H 1.372 1.963 1.732", "H -0.433 -1.420 -0.415", "H -1.829 1.299 -0.052", "H -0.576 1.594 0.950", "H -1.860 0.783 1.491", "H -2.735 0.951 -2.058", "H -1.168 0.786 -1.969", "H -1.836 -0.838 -0.903", "H -1.732 -1.536 0.552"], "saddle 1": ["O -1.873 0.772 1.546", "Si -1.664 -0.461 0.523", "O -2.688 -1.669 0.838", "O -1.823 -0.032 -1.054", "O -0.074 -0.963 0.635", "B 0.473 -2.348 0.307", "F 1.853 -2.219 0.168", "F -0.118 -2.787 -0.880", "F 0.157 -3.210 1.359", "Cl -0.081 3.205 0.791", "O 0.000 1.754 -1.872", "O 2.237 0.635 -1.719", "O 1.651 0.677 1.108", "H -1.382 1.617 1.391", "H -2.815 -1.994 1.743", "H -2.702 0.186 -1.406", "H -0.704 1.060 -1.707", "H 2.336 0.508 -0.754", "H 0.936 1.261 -1.857", "H -0.019 2.347 -1.055", "H 2.239 -0.259 -2.099", "H 0.750 -0.198 0.900", "H 2.089 0.543 1.966", "H 1.222 1.576 1.131"], "intermediate 2": ["O 1.725 -0.589 -0.709", "Si 1.327 0.956 -0.444", "O 2.287 1.980 -1.250", "O 1.344 1.431 1.094", "O -0.285 1.158 -0.983", "B -0.815 0.930 -2.402", "F 0.302 0.791 -3.221", "F -1.592 2.019 -2.753", "F -1.583 -0.244 -2.398", "Cl -2.404 1.520 0.934", "O -0.530 -2.125 -0.579", "O -1.326 -1.171 1.677", "O 0.808 -0.465 2.977", "H 1.012 -1.271 -0.664", "H 2.367 1.894 -2.213", "H 1.181 0.774 1.815", "H -1.051 -1.717 -1.299", "H -1.753 -0.280 1.449", "H -1.031 -1.597 0.792", "H -1.037 1.338 -0.281", "H -0.489 -0.957 2.216", "H -0.584 -3.086 -0.706", "H 0.629 -0.145 3.877", "H 1.500 -1.142 3.071"], "held point 2": ["O 0.959 -0.886 2.513", "Si 1.589 -0.508 1.057", "O 3.194 -0.782 1.082", "O 1.391 1.105 0.722", "O 0.889 -1.303 -0.172", "B 1.567 0.419 -2.654", "F 2.814 0.223 -2.271", "F 0.914 -0.532 -3.295", "F 0.985 1.581 -2.430", "Cl -2.059 -0.064 2.614", "O -1.135 1.882 0.486", "O -2.066 0.759 -1.548", "O -1.800 -1.549 -0.148", "H 0.003 -0.679 2.656", "H 3.528 -1.647 1.364", "H 1.853 1.752 1.280", "H -0.093 -1.448 -0.184", "H -1.536 1.467 -0.404", "H -0.147 1.682 0.496", "H -1.518 1.331 1.240", "H -2.096 -0.165 -1.194", "H -2.987 1.009 -1.724", "H -2.217 -2.420 -0.243", "H -2.034 -1.228 0.756"], "the products' complex": ["O 0.452 3.185 1.916", "Si 0.307 1.658 1.378", "O -1.012 0.977 2.044", "O 1.711 0.888 1.790", "O 0.288 1.521 -0.253", "B -2.116 -0.553 -2.058", "F -1.800 -0.397 -3.400", "F -3.358 -1.137 -1.866", "F -2.062 0.698 -1.397", "Cl -1.082 -2.138 1.484", "O 1.812 -1.562 0.869", "O 1.388 -0.665 -1.511", "O -1.076 -1.482 -1.462", "H -0.303 3.792 1.880", "H -1.154 0.012 1.898", "H 2.093 1.036 2.670", "H 1.774 -1.344 -0.127", "H -0.573 1.337 -0.683", "H 1.903 -0.655 1.314", "H 0.884 -1.886 1.115", "H 1.975 -0.661 -2.284", "H 1.237 0.270 -1.236", "H -1.176 -1.698 -0.482", "H -0.111 -1.197 -1.599"], "held point 3": ["O 0.975 -0.882 2.695", "Si 1.628 -0.442 1.265", "O 3.251 -0.475 1.393", "O 1.216 1.124 0.892", "O 1.128 -1.348 0.021", "B 1.419 0.361 -2.543", "F 0.854 -0.667 -3.146", "F 0.699 1.431 -2.258", "F 2.706 0.341 -2.258", "Cl -2.145 -0.520 2.577", "O -1.357 1.545 0.565", "O -2.183 0.581 -1.673", "O -1.468 -1.808 -0.292", "H -0.009 -0.831 2.769", "H 3.690 -1.273 1.726", "H 1.541 1.833 1.471", "H 0.154 -1.546 -0.108", "H -1.681 1.207 -0.348", "H -0.349 1.460 0.599", "H -1.704 0.893 1.265", "H -3.113 0.779 -1.876", "H -1.677 0.873 -2.449", "H -1.766 -1.082 -0.878", "H -1.810 -1.553 0.592"]}, "notes_on_the_results": {"doubts": ["The highest point of the climb is held point 2, and no saddle, so the barrier is only a rough one."]}, "run_times": ["search by a learned potential (OrbMol-v2) plus a model of solvation (24 atoms): 845 s on 32 vCPUs (AMD EPYC).", "convergence of saddles, with the descents to their ends, by B3LYP-D4 in C-PCM water, in PySCF, 8 runs (24 atoms): 82 to 1,183 s each on 8 vCPUs (AMD EPYC, Intel Xeon).", "relaxation of the lowest candidates by B3LYP-D4 in C-PCM water, in PySCF, 5 runs (24 atoms): 70 to 613 s each on 8 vCPUs (AMD EPYC, Intel Xeon).", "vibrations by B3LYP-D4 in C-PCM water, in PySCF, 8 runs (24 atoms): 785 to 1,046 s each on 16 vCPUs (AMD EPYC, Intel Xeon).", "def2-TZVPD single points in PySCF, in four functionals in SMD water, and in ωB97M-V also in C-PCM and a vacuum, 14 runs (2 to 24 atoms): 11 to 1,054 s each on 4 vCPUs (AMD EPYC, Intel Xeon).", "search by a learned potential (OrbMol-v2) plus a model of solvation, 6 runs (11 to 24 atoms): 91 to 962 s each on 16 vCPUs (AMD EPYC, Intel Xeon).", "relaxed scan of a bond by B3LYP-D4 in C-PCM water, in PySCF (24 atoms): 960 s on 8 vCPUs (AMD EPYC).", "relaxation of the lowest candidates by B3LYP-D4 in C-PCM water, in PySCF, 10 runs (2 to 13 atoms): 12 to 258 s each on 4 vCPUs (AMD EPYC).", "vibrations by B3LYP-D4 in C-PCM water, in PySCF, 6 runs (2 to 13 atoms): 7 to 215 s each on 4 vCPUs (AMD EPYC).", "search by a learned potential (OrbMol-v2) plus a model of solvation, 3 runs (2 to 9 atoms): 11 to 208 s each on 4 vCPUs (AMD EPYC)."]}